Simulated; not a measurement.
{"film": "hydrogenated amorphous silicon carbonitride (SiCN:H) with 39% H", "guest": "Pt", "charge": "0", "method": "Plane-wave PAW DFT in our DFT code, at Γ, in fixed periodic cells with one added atom of the guest. Many starts were proposed by a learned potential, and r²SCAN found every structure here, with a cutoff of 330 eV, coarse grids and a held total spin. Energies are single points at those structures, with a free spin and the program's search for lower electronic states, in r²SCAN, r²SCAN+rVV10 and PBEsol at 570 eV, and in HSE06 and DD-PBE0 at 510 eV. (The cutoffs are smooth, and the program's warnings quote their upper ends, 10% higher.) Another method may prefer another site, spin or path than r²SCAN's. DD-PBE0 is PBE0 with 1/ε∞ of exact exchange, here 0.3. A full shell with a wide gap was tested for a magnetic state only in r²SCAN. There is no spin–orbit coupling, and no thermal or zero-point term. A cell's highest filled and lowest empty Kohn–Sham levels are given where they lie at the guest, shifted for its images, which can put them outside the gap.", "cells": "The film is modelled by 5 periodic cells, with no surface, which were chosen from 12 for a low energy and a wide gap. Each was built from chosen groups, with no dangling bond, by Wooten, Winer and Weaire's bond switching on our own rough springs, at a chosen 1.9 g/cm³, so its chemistry is assumed, and a deposited film has more defects. The learned potential PET-MAD-S 1.6 then relaxed each, with or without a brief anneal, and kept whichever of 50 or more local disturbances lowered it, and r²SCAN+rVV10 relaxed it to zero stress. This record uses 4 of them.", "check_against_measurements": "This film and charge haven't been checked. In the method's main check, which it missed, singly charged ions' barriers in SiO₂ and As₂Se₃ were about a quarter too low. Six looser comparisons were from 56% too low to 31% too high, and four disputed or doubtful measurements were missed by factors of 2 to 9.", "known_errors": "Cells' barriers scatter by a median 21% of their mean. A missed chain leaves a barrier too high, and a missed site too low. Searched twice as hard from another seed, 11 barriers under 2.8 eV moved by a mean of 7% (37% at worst). Higher ones are usually too high: 11 moved by a mean of 12% (39% at worst), mostly downwards. The RPA, at r²SCAN's structures, differed from 113 full shells' barriers by a mean of 4%, and VASP's r²SCAN from 14 barriers by 1%. In cells four times as large, 9 barriers at charge +1 moved by a mean of 1.4%, and 3 other saddles weren't found again. Real films have rarer and deeper traps, and other defects, than a few small cells do.", "film_alone": {"atoms_in_a_cell": {"Si": 36, "N": 22, "C": 28, "H": 54}, "density_g_per_cm3": 1.89, "r²SCAN_permittivity_at_Γ_as_a_median_of_three_cells": {"static": 4.92, "optical": 3.31}, "gap_at_Γ_eV": {"r²SCAN": 4.04, "r²SCAN+rVV10": 3.95, "PBEsol": 3.52, "HSE06": 4.76, "DD-PBE0": 5.89}}, "definitions": "A cell's barrier is the highest top on the lowest chain of hops found that takes the guest from its lowest site to a site at least 10 Å away, and counts from the lowest site. The search, in r²SCAN, pulled the guest from the low sites in many directions, ran elastic bands between some of them, converged the saddles that mattered, and relaxed to both sides of each. The other methods were run only at the first site and r²SCAN's one or two highest tops, so they can miss their own highest. It's that atom's own barrier, with no field and no other defect. The charge is the whole cell's, and the barrier has no correction for its images. The film's strain energy is that of its atoms as they stand, with the guest taken away, over the untouched film. Its lasting change compares the last site with the first, each emptied and relaxed. Two of the film's atoms count as bonded up to 0.33 Å over their covalent radii's sum, unless both are Si, Ge, B or P and they share two or more N, O or C neighbours. A bond is listed as broken or made only if their distance also changes by over 0.5 Å, and a metal's contacts with metals, Si or Ge aren't listed.", "this_charge's_mean_energy_over_the_stablest_at_mid-gap_eV": {"r²SCAN": 0.0, "HSE06": 0.0}, "mean_barrier_eV": {"r²SCAN": 2.99, "r²SCAN+rVV10": 2.97, "PBEsol": 2.67, "HSE06": 2.98, "DD-PBE0": 3.04}, "methods_spread_percent_of_r²SCAN's": 12, "methods_agree_on_the_cells'_order": true, "rates": {"about": "log₁₀ of the rate a second of such a move, from each method's mean barrier, with an assumed prefactor of 10¹³ a second, no field, and the film and the charge unchanged. An error of 0.2 eV is 1.5 powers of ten at 400 °C.", "100 °C": {"r²SCAN": -27.4, "r²SCAN+rVV10": -27.1, "PBEsol": -23.1, "HSE06": -27.2, "DD-PBE0": -28.1, "r²SCAN's_slowest_and_fastest_cells": [-42.8, -15.8]}, "400 °C": {"r²SCAN": -9.4, "r²SCAN+rVV10": -9.2, "PBEsol": -7.0, "HSE06": -9.3, "DD-PBE0": -9.8, "r²SCAN's_slowest_and_fastest_cells": [-17.9, -3.0]}}, "by_cell": {"cell 1": {"search": "11 paths that a learned potential proposed, 552 pulls (182 of them drawing together atoms of the film that had lost a bond) and 21 bands met 204 sites and 53 converged saddles, in 26,353 force calls, of which the last 14,327 gained little or nothing.", "barrier_eV": {"r²SCAN": 4.13, "r²SCAN+rVV10": 4.09, "PBEsol": 3.67, "HSE06": 4.19, "DD-PBE0": 4.25}, "r²SCAN": {"lowest_site": {"film's_bonds_changed": {"broken": {"Si–H": 1, "Si–N": 2}, "made": {"Si–N": 1, "N–H": 1}}, "neighbours_Å": "Si 2.27, Si 2.29, N 2.31", "guest's_Bader_charge_e": -1.22, "cell's_moment_μB": 0, "lowest_empty_level": {"over_the_film's_valence_edge_eV": 2.83, "share_on_the_guest": 0.34}, "film's_strain_energy_eV": 2.49, "atoms_within_3.6_Å_of_the_guest_xyz": "Si 0.55 1.91 -1.09; Si -1.19 1.28 1.49; N -0.56 -2.04 0.93; H -2.47 -0.12 -0.51; H 0.00 -2.19 1.76; H -0.38 -2.82 0.31; H -0.33 -2.29 -1.86; H -1.69 1.77 -1.78; Si -2.28 -1.67 1.28; C -1.98 -0.22 2.46; N 1.58 2.81 0.13; C -3.05 -1.03 -0.33; H 3.19 0.74 0.44; C -1.15 2.69 -1.59; H -1.00 -1.16 -3.03; C -1.15 -2.14 -2.56; H -1.29 -0.56 3.25"}, "highest_top": {"distance_from_the_lowest_site_Å": 1.1, "film's_bonds_changed_since_then": {"broken": {"N–H": 1}, "made": {"Si–H": 1, "Si–N": 1}}, "neighbours_Å": "N 1.90, N 2.15, Si 2.19, Si 2.43", "guest's_Bader_charge_e": -0.51, "cell's_moment_μB": 0, "highest_filled_level": {"over_the_film's_valence_edge_eV": 0.27, "share_on_the_guest": 0.29}, "lowest_empty_level": {"over_the_film's_valence_edge_eV": 2.95, "share_on_the_guest": 0.26}, "film's_strain_energy_eV": 5.95, "atoms_within_3.6_Å_of_the_guest_xyz": "N -1.09 -1.40 0.69; N 0.92 1.93 -0.20; Si -0.06 1.36 -1.72; H -0.44 -1.95 1.26; Si -1.93 0.37 1.42; H 2.67 -0.05 0.07; Si 2.63 1.43 0.01; H 1.19 -0.06 2.83; C -1.00 2.04 2.14; Si -0.03 3.01 0.88; C -1.82 1.88 -2.01; H -3.09 -0.89 -0.83; H -2.29 0.93 -2.24; H 2.36 -1.14 2.08"}, "hops": [{"top_eV": 4.13, "neighbours_at_the_top_Å": "N 1.90, N 2.15, Si 2.19, Si 2.43", "next_site_eV": 0.63, "neighbours_there_Å": "H 1.55, Si 2.24, N 2.26", "guest_moves_Å": 2.2, "film's_largest_move_Å": 3.1, "lesser_sites_passed": 2}, {"top_eV": 2.12, "neighbours_at_the_top_Å": "H 1.66, H 2.02, C 2.13, Si 2.25, Si 2.48", "next_site_eV": 1.02, "neighbours_there_Å": "H 1.53, H 2.09, Si 2.27", "guest_moves_Å": 5.1, "film's_largest_move_Å": 1.3, "lesser_sites_passed": 4}, {"top_eV": 2.88, "neighbours_at_the_top_Å": "H 1.51, C 1.97", "next_site_eV": 0.75, "neighbours_there_Å": "H 1.54, H 1.61, C 2.16, N 2.33", "guest_moves_Å": 3.9, "film's_largest_move_Å": 1.7, "lesser_sites_passed": 2}, {"top_eV": 1.58, "neighbours_at_the_top_Å": "H 1.54, H 1.55, Si 2.33, N 2.34", "next_site_eV": 0.14, "neighbours_there_Å": "H 1.56, N 2.18, Si 2.21", "guest_moves_Å": 0.7, "film's_largest_move_Å": 1.8}, {"top_eV": 2.24, "neighbours_at_the_top_Å": "H 1.78, N 2.03, H 2.15, Si 2.50", "next_site_eV": 0.41, "neighbours_there_Å": "H 1.56, N 2.21, Si 2.23", "guest_moves_Å": 0.5, "film's_largest_move_Å": 2.8}, {"top_eV": 1.54, "neighbours_at_the_top_Å": "H 1.56, H 1.85, Si 2.20, N 2.43", "next_site_eV": 0.43, "neighbours_there_Å": "H 1.54, Si 2.21, N 2.32, N 2.32", "guest_moves_Å": 5.6, "film's_largest_move_Å": 1.9, "lesser_sites_passed": 5}], "film's_bonds_changed_at_the_end": {"broken": {"Si–N": 1, "Si–H": 1, "N–H": 1}, "made": {"Si–H": 1, "Si–N": 2}}, "lasting_change_in_the_film_eV": -1.86}}, "cell 2": {"search": "9 paths that a learned potential proposed, 202 pulls (11 of them drawing together atoms of the film that had lost a bond) and 12 bands met 94 sites and 33 converged saddles, in 8,666 force calls, of which the last 3,666 gained little or nothing.", "barrier_eV": {"r²SCAN": 2.14, "r²SCAN+rVV10": 2.13, "PBEsol": 1.85, "HSE06": 1.97, "DD-PBE0": 2.0}, "r²SCAN": {"lowest_site": {"film's_bonds_changed": {"broken": {"Si–H": 1}}, "neighbours_Å": "H 1.57, N 2.12, Si 2.27", "guest's_Bader_charge_e": -0.6, "cell's_moment_μB": 0, "lowest_empty_level": {"over_the_film's_valence_edge_eV": 3.51, "share_on_the_guest": 0.26}, "film's_strain_energy_eV": 3.64, "atoms_within_3.6_Å_of_the_guest_xyz": "H 0.12 -1.54 -0.32; N 0.01 2.11 0.27; Si -1.74 -0.71 1.26; Si -1.17 2.09 -1.16; H -0.43 2.40 1.13; H 1.52 -0.48 2.18; H 2.55 -0.88 -0.30; N 1.76 1.55 -1.59; H -2.32 -0.02 -1.82; H -0.92 0.23 -2.83; Si 1.74 2.43 -0.05; C -1.77 0.74 -2.37; H -0.03 1.10 3.12; C -2.42 -2.26 0.40; H -1.57 -2.95 0.36; H 2.65 1.11 -1.81; H -2.68 -2.01 -0.63; H -0.37 -1.99 2.78; C -1.21 -1.30 2.98; N -3.12 0.44 1.53"}, "highest_top": {"distance_from_the_lowest_site_Å": 2.5, "film's_bonds_changed_since_then": {"made": {"Si–H": 1}}, "neighbours_Å": "H 1.85, H 1.89, N 2.16, Si 2.51, Si 2.57", "guest's_Bader_charge_e": -0.24, "cell's_moment_μB": 0, "highest_filled_level": {"over_the_film's_valence_edge_eV": 0.5, "share_on_the_guest": 0.51}, "film's_strain_energy_eV": 0.98, "atoms_within_3.6_Å_of_the_guest_xyz": "H -0.07 -1.13 -1.47; H -1.77 -0.57 -0.32; N 1.55 1.30 0.76; C -2.27 0.36 0.16; Si 0.91 2.25 -0.66; Si -1.41 1.75 1.26; Si 1.12 -0.43 -2.30; H 2.49 1.01 0.51; C 0.87 1.47 -2.46; H -2.98 -0.13 0.84; C -0.60 3.10 0.10; H 2.17 -1.06 2.04; N -0.28 1.76 2.64; H 2.91 -1.16 -0.67; H -1.11 -0.31 3.08; C 2.65 -1.35 -1.71; Si 1.39 2.13 2.36"}, "hops": [{"top_eV": 1.28, "neighbours_at_the_top_Å": "H 1.55, Si 2.25, C 2.55, N 2.62, Si 2.70", "next_site_eV": 0.59, "neighbours_there_Å": "H 1.71, C 2.06, Si 2.25", "guest_moves_Å": 1.6, "film's_largest_move_Å": 1.6, "lesser_sites_passed": 1}, {"top_eV": 1.29, "neighbours_at_the_top_Å": "C 1.99, Si 2.21", "next_site_eV": 0.63, "neighbours_there_Å": "C 2.03, H 2.12, Si 2.25, N 2.36, Si 2.65", "guest_moves_Å": 1.7, "film's_largest_move_Å": 0.8}, {"top_eV": 2.14, "neighbours_at_the_top_Å": "H 1.85, H 1.89, N 2.16, Si 2.51, Si 2.57", "next_site_eV": 0.78, "neighbours_there_Å": "H 1.55, H 1.83, H 2.26, Si 2.29", "guest_moves_Å": 3.2, "film's_largest_move_Å": 1.9, "lesser_sites_passed": 3}, {"top_eV": 1.99, "neighbours_at_the_top_Å": "H 1.62, Si 2.12, C 2.15", "next_site_eV": 1.38, "neighbours_there_Å": "H 1.76, C 2.03, Si 2.14", "guest_moves_Å": 3.0, "film's_largest_move_Å": 2.9, "lesser_sites_passed": 4}, {"top_eV": 2.05, "neighbours_at_the_top_Å": "H 1.64, C 2.06, Si 2.39", "next_site_eV": 0.54, "neighbours_there_Å": "H 1.58, H 1.74, Si 2.26", "guest_moves_Å": 5.4, "film's_largest_move_Å": 2.3, "lesser_sites_passed": 7}, {"top_eV": 1.96, "neighbours_at_the_top_Å": "H 1.52, H 2.00, Si 2.27", "next_site_eV": 0.36, "neighbours_there_Å": "H 1.59, H 1.70, Si 2.29", "guest_moves_Å": 1.9, "film's_largest_move_Å": 1.5, "lesser_sites_passed": 1}], "film's_bonds_changed_at_the_end": {"broken": {"Si–H": 1}, "made": {"Si–H": 1}}, "lasting_change_in_the_film_eV": 0.0}}, "cell 3": {"search": "101 pulls and 4 bands met 94 sites and 20 converged saddles, in 6,859 force calls, of which the last 4,214 gained little or nothing.", "barrier_eV": {"r²SCAN": 2.67, "r²SCAN+rVV10": 2.7, "PBEsol": 2.6, "HSE06": 2.7, "DD-PBE0": 2.78}, "r²SCAN": {"lowest_site": {"film's_bonds_changed": {"broken": {"Si–C": 1, "Si–H": 1}, "made": {"Si–N": 1}}, "neighbours_Å": "H 1.61, C 2.10, Si 2.19", "guest's_Bader_charge_e": -0.75, "cell's_moment_μB": 0, "highest_filled_level": {"over_the_film's_valence_edge_eV": 0.5, "share_on_the_guest": 0.41}, "film's_strain_energy_eV": 4.39, "atoms_within_3.6_Å_of_the_guest_xyz": "H -0.79 -0.63 -1.25; C 1.24 0.51 1.61; Si -1.71 1.27 -0.50; H 1.48 -0.39 2.18; H 2.17 0.97 1.26; H -0.19 1.05 -2.51; H 2.28 -1.49 -0.16; H -0.23 -2.83 0.59; H 0.75 -2.06 -2.12; Si 0.23 1.63 2.62; H 0.01 -2.29 2.23; H -2.43 1.08 -1.78; N -1.38 2.98 -0.77; N -1.37 0.94 2.94; H -3.18 -1.11 -0.83; C -3.19 1.20 0.72; C -0.50 -3.05 1.62; N -0.10 1.93 -3.02"}, "highest_top": {"distance_from_the_lowest_site_Å": 5.3, "film's_bonds_changed_since_then": {"broken": {"Si–H": 1}, "made": {"Si–C": 1, "Si–H": 1}}, "neighbours_Å": "H 1.52, H 1.96, H 2.12", "guest's_Bader_charge_e": -0.53, "cell's_moment_μB": 0, "highest_filled_level": {"over_the_film's_valence_edge_eV": 2.05, "share_on_the_guest": 0.65}, "film's_strain_energy_eV": 2.69, "atoms_within_3.6_Å_of_the_guest_xyz": "H 0.36 -1.13 -0.96; H 0.56 -1.41 1.25; H -1.69 0.88 -0.93; H -1.79 -1.53 0.97; H 1.20 1.03 -2.01; H 2.11 1.65 -0.67; H 0.66 2.50 -1.23; C 1.56 1.95 -1.55; N 0.97 -1.95 2.09; N -2.74 0.87 -1.09; H 1.88 0.92 2.26; H -1.24 2.74 1.28; C -2.88 -1.45 0.88; H -1.77 -2.15 -1.97; Si -3.32 -0.73 -0.79; H 3.44 0.24 0.70"}, "hops": [{"top_eV": 2.51, "neighbours_at_the_top_Å": "H 1.55, H 2.14, Si 2.36", "next_site_eV": 0.67, "neighbours_there_Å": "H 1.61, H 1.64", "guest_moves_Å": 3.7, "film's_largest_move_Å": 3.6, "lesser_sites_passed": 2}, {"top_eV": 0.88, "neighbours_at_the_top_Å": "H 1.59, H 1.65, Si 2.22", "next_site_eV": 0.72, "neighbours_there_Å": "H 1.62, H 1.66, Si 2.21", "guest_moves_Å": 0.5, "film's_largest_move_Å": 2.9, "lesser_sites_passed": 1}, {"top_eV": 2.67, "neighbours_at_the_top_Å": "H 1.52, H 1.96, H 2.12", "next_site_eV": 1.91, "neighbours_there_Å": "H 1.55, H 1.87", "guest_moves_Å": 4.1, "film's_largest_move_Å": 4.0, "lesser_sites_passed": 1}, {"top_eV": 2.25, "neighbours_at_the_top_Å": "H 1.58, H 1.86, H 1.98, H 2.03", "next_site_eV": 1.13, "neighbours_there_Å": "H 1.62, H 1.64, H 2.19, H 2.19", "guest_moves_Å": 4.1, "film's_largest_move_Å": 5.6, "lesser_sites_passed": 2}, {"top_eV": 2.43, "neighbours_at_the_top_Å": "H 1.54, H 2.10, H 2.16, Si 2.56", "next_site_eV": 1.99, "neighbours_there_Å": "H 1.56, H 1.80, Si 2.52", "guest_moves_Å": 2.2, "film's_largest_move_Å": 1.8}], "film's_bonds_changed_at_the_end": {"broken": {"Si–H": 1}, "made": {"Si–C": 1, "Si–H": 1}}, "lasting_change_in_the_film_eV": -0.42}}, "cell 4": {"search": "2 paths that a learned potential proposed, 152 pulls and 7 bands met 80 sites and 15 converged saddles, in 8,231 force calls, of which the last 4,710 gained little or nothing.", "barrier_eV": {"r²SCAN": 3.02, "r²SCAN+rVV10": 2.97, "PBEsol": 2.58, "HSE06": 3.04, "DD-PBE0": 3.13}, "r²SCAN": {"lowest_site": {"film's_bonds_changed": {"broken": {"Si–C": 1}}, "neighbours_Å": "C 2.02, Si 2.25", "guest's_Bader_charge_e": -0.58, "cell's_moment_μB": 0, "highest_filled_level": {"over_the_film's_valence_edge_eV": 0.11, "share_on_the_guest": 0.5}, "lowest_empty_level": {"over_the_film's_valence_edge_eV": 2.71, "share_on_the_guest": 0.37}, "film's_strain_energy_eV": 1.01, "atoms_within_3.6_Å_of_the_guest_xyz": "C 1.75 0.84 -0.57; Si -0.77 1.76 1.16; H -2.30 0.76 -0.46; H -0.52 0.41 -2.69; C -2.51 1.19 0.54; H 1.18 -1.11 2.38; Si 2.81 -0.11 0.65; H 0.88 -2.80 -0.10; H 0.22 -2.55 -1.71; Si 1.91 0.60 -2.47; Si 1.60 2.72 -0.40; H -0.71 1.69 2.65; C 2.23 -0.80 2.40; C 1.06 -2.99 -1.17; C 0.24 0.98 -3.26; C 0.10 3.37 0.54"}, "highest_top": {"distance_from_the_lowest_site_Å": 1.9, "film's_bonds_changed_since_then": {"made": {"Si–C": 1}}, "neighbours_Å": "H 1.73, H 2.07, Si 2.41", "guest's_Bader_charge_e": -0.24, "cell's_moment_μB": 0, "highest_filled_level": {"over_the_film's_valence_edge_eV": 0.45, "share_on_the_guest": 0.52}, "film's_strain_energy_eV": 0.69, "atoms_within_3.6_Å_of_the_guest_xyz": "H -0.17 -1.60 -0.63; H 0.33 0.37 2.01; C 0.19 -1.40 -1.77; Si 1.91 1.47 0.01; C 1.39 0.75 1.85; H -0.64 -1.05 -2.40; H 1.94 -1.64 0.92; C 0.60 2.51 -1.02; Si 1.85 -0.58 -2.26; N 2.79 0.29 -1.04; H -0.85 2.65 1.48; Si 2.58 -0.73 1.88; Si -1.16 3.08 0.10; H -0.70 -3.06 1.54"}, "hops": [{"top_eV": 3.02, "neighbours_at_the_top_Å": "H 1.73, H 2.07, Si 2.41", "next_site_eV": 1.83, "neighbours_there_Å": "H 1.55, H 1.87, C 2.06, H 2.13, Si 2.73", "guest_moves_Å": 2.7, "film's_largest_move_Å": 1.7}, {"top_eV": 2.25, "neighbours_at_the_top_Å": "H 1.54, H 1.92, C 2.03, N 2.45, Si 2.64", "next_site_eV": 1.66, "neighbours_there_Å": "H 1.54, H 1.62, C 2.09, H 2.23, N 2.37", "guest_moves_Å": 1.0, "film's_largest_move_Å": 2.2}, {"top_eV": 2.17, "neighbours_at_the_top_Å": "H 1.58, H 1.59, H 2.05, Si 2.36", "next_site_eV": 1.2, "neighbours_there_Å": "H 1.57, H 1.71, Si 2.23, N 2.50", "guest_moves_Å": 1.3, "film's_largest_move_Å": 1.8, "lesser_sites_passed": 2}, {"top_eV": 2.46, "neighbours_at_the_top_Å": "H 1.63, H 2.20, C 2.28, Si 2.35", "next_site_eV": 1.53, "neighbours_there_Å": "C 2.00, Si 2.23, N 2.30", "guest_moves_Å": 3.1, "film's_largest_move_Å": 2.2}, {"top_eV": 2.95, "neighbours_at_the_top_Å": "N 1.97, H 1.97, Si 2.31", "next_site_eV": 2.19, "neighbours_there_Å": "H 1.70, N 2.01, H 2.02, H 2.25, Si 2.26", "guest_moves_Å": 2.1, "film's_largest_move_Å": 1.8, "lesser_sites_passed": 1}, {"top_eV": 2.51, "neighbours_at_the_top_Å": "H 1.62, H 2.05, N 2.13, Si 2.34", "next_site_eV": 0.73, "neighbours_there_Å": "H 1.54, H 1.97, H 2.16, H 2.18, Si 2.25", "guest_moves_Å": 2.1, "film's_largest_move_Å": 1.6}], "film's_bonds_changed_at_the_end": {"broken": {"Si–H": 1}, "made": {"Si–C": 1}}, "lasting_change_in_the_film_eV": 0.0}}}, "run_times": ["further relaxations at one charge, in r²SCAN at the searches' cutoff, in our DFT code, 4 runs (141 atoms): 86 to 111 s each on one H100.", "a stretch of the search for hops, in r²SCAN at the searches' cutoff, in our DFT code, 8 runs (141 atoms): 364 to 1,490 s each on one H100.", "searches for saddles and their ends with a learned potential, and not DFT, 6 runs (141 atoms): 319 to 522 s each on one shared H100.", "saddles from proposed paths, in r²SCAN at the searches' cutoff, in our DFT code, 3 runs (141 atoms): 79 to 229 s each on one H100.", "bands that could complete a lower chain, in r²SCAN at the searches' cutoff, in our DFT code, 2 runs (141 atoms): 18 to 52 s each on one H100.", "single points in r²SCAN, with the search for lower states, in our DFT code, 14 runs (140 to 141 atoms): 132 to 602 s each on 8 vCPUs (AMD EPYC 9755).", "single points in r²SCAN, then r²SCAN+rVV10, then PBEsol, with the search for lower states, in our DFT code, 11 runs (141 atoms): 167 to 294 s each on 8 vCPUs (AMD EPYC 9755).", "single points in HSE06, then DD-PBE0, with the search for lower states, in our DFT code, 11 runs (141 atoms): 28 to 44 s each on one H100.", "relaxations of the film with the guest taken out, in r²SCAN at the searches' cutoff, in our DFT code, 4 runs (140 atoms): 176 to 574 s each on 4 vCPUs (AMD EPYC 9755)."]}